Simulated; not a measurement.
{"formula": "FeOsTe4", "space_group": "P2/m", "property": "Mössbauer parameters", "of": {"nucleus": "189Os"}, "method": {"name": "r²SCAN", "program": "dft", "known_error": "These runs use's own PAW data, which differ from the ground state's."}, "notes": ["The parameters are for atoms at rest. Velocities are for the γ ray of 36.2 keV. The coupling is eQVzz, for the ground level's tabulated quadrupole moment Q of +860 mb (Stone, IAEA, INDC(NDS)-0833, 2021).", "The isomer shift is against a source of ¹⁸⁹Ir, from the density at the nucleus by a straight line that is fitted to the measured shifts of 5 sites. So few sites, none of them in an alloy, make the known error itself unsure, and three of them are complex ions, which we calculated in salts of our own choice. We haven't compared this nucleus's calculated couplings with measured ones.", "Spin–orbit coupling is left out, which can move the gradients at and beside Os and Te. In our tests it moved some heavy elements' by next to nothing, and Bi's in Bi₂Se₃ by over half."], "caution": "The crystal's structure or ground state is in some doubt; see the notes after the results.", "values": {"sites": {"Os": {"isomer_shift_mm_per_s": 0.88, "quadrupole_coupling_mm_per_s": -8.26, "Vzz_1e21_V_per_m2": -11.6, "asymmetry": 0.39, "Vzz_axis": "along b"}}}, "structure": {"cell": {"a": 5.296, "b": 3.983, "c": 6.346, "beta": 89.8}, "sites": [["Fe", "1a", 0, 0, 0], ["Os", "1h", 0.5, 0.5, 0.5], ["Te", "2m", 0.2177, 0, 0.6396], ["Te", "2n", 0.2722, 0.5, 0.1306]], "relaxed_in": "r²SCAN", "starting_structure": "a calculated one from the Open Quantum Materials Database"}, "ground_state": {"method": "r²SCAN", "program": "dft", "energy_above_hull_meV_per_atom": 23, "magnetic_order": "none"}, "notes_on_the_results": {"notes": ["By Löwdin's projections in the DFT code, Os's d orbitals hold 7.37 electrons, and dxy + dx²−y² − (dxz + dyz)/2 − dz² is −0.08, with z along the axis of Vzz. These counts move charge from anions to cations, so they compare only between sites with like neighbours, and to about 0.03 electron. A positive imbalance makes Vzz more positive, but uneven p orbitals, which aren't counted, often outweigh it.", "The remaining notes are on the crystal's structure and ground state.", "Without spin–orbit coupling, a narrow gap in r²SCAN of a compound of Sb, Te, Hg or Tl can be too wide as well as too narrow."]}, "run_times": {"this_property": ["r²SCAN single point with electric field gradients (6 atoms, 280 k-points): 34 s on 4 vCPUs (Intel Xeon).", "r²SCAN single point (6 atoms, 280 k-points): 25 s on 4 vCPUs (Intel Xeon).", "Together these used 3.9 vCPU-minutes."]}}